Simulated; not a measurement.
{"formula": "CaNi2CuGa4", "space_group": "R-3m", "property": "Bader charges", "method": {"name": "r²SCAN, with Bader's analysis of the density", "program": "our DFT code", "known_error": "In our tests on over 100 crystals, our DFT code's and VASP's mean charges of an element differed by 0.01 e in the median, and by about 0.3 e at most, in perchlorates, where our DFT code's match a calculation with all the electrons."}, "notes": ["Sites are numbered by element in the order of the structure's list, and are given only where an element's atoms differ by 0.05 e or more.", "A Bader charge is not an oxidation state: in a salt it's usually smaller, and in an alloy it also counts how the atoms share the space.", "Our own script averages the atoms' charges, and gives any maximum of the density on a bond between two like atoms of a non-metal or metalloid to those atoms.", "Electrons between the atoms, as in an electride, count as an atom's unless the density has a maximum there."], "values": {"mean_charges_e": {"Ca": 1.38, "Ni": -0.51, "Cu": -0.1, "Ga": -0.06}, "charges_of_unlike_sites_e": {"Ga1": 0.23, "Ga2": -0.36}, "mean_basin_volumes_Å3": {"Ca": 14.9, "Ni": 15.0, "Cu": 11.8, "Ga": 17.8}}, "structure": {"cell": {"a": 4.065, "c": 26.82}, "sites": [["Ca", "3a", 0, 0, 0], ["Ni", "6c", 0, 0, 0.2266], ["Cu", "3b", 0, 0, 0.5], ["Ga", "6c", 0, 0, 0.1297], ["Ga", "6c", 0, 0, 0.4064]], "relaxed_in": "r²SCAN", "starting_structure": "a calculated one from the Alexandria database"}, "ground_state": {"method": "r²SCAN", "program": "our DFT code", "energy_above_hull_meV_per_atom": 101, "magnetic_order": "none"}, "run_times": {"this_property": ["Our DFT code, r²SCAN single point with Bader charges (8 atoms, 722 k-points): 15 s on 4 vCPUs (AMD EPYC)."]}}